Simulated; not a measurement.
{"material": "Fm-3m TiN(100) on Pm-3m Ti₃AlN(100)", "family": "joints between two conductors", "design": {"substrate": "Ti3AlN", "film": "TiN", "fit": 1}, "method": "One abrupt interface between two stoichiometric slabs in vacuum, at 0 K, with the film strained to the substrate. Indices are on the axes of each space group's standard setting. Each crystal was relaxed beforehand in r²SCAN+rVV10 in VASP. The learned potential PET-MAD ranked its faces and endings, and with D3 chose the arrangement, and but for magnetic metals and some other magnets set the film's thinning and inner displacements and each slab's far face, which DFT holds as they are. r²SCAN+rVV10 in our DFT code (PAW, 480 eV, dipole correction) relaxed up to 6 Å on each side of the interface, and the same atoms of each slab alone, for up to three pairs of endings. The values are those of the pair with the highest work of separation less the cost of its two cuts, which is the potential's less what the bare slabs gain in DFT.", "check_against_measurements": {"summary": "The works were compared with published values for 30 pairs. The 6 pairs of solid elements, whose values rest on estimated surface energies, were 0.27 J/m² off (root mean square), but the 24 of a metal on a carbide, nitride or boride, mostly measured as liquid drops and then raised by 28% (the median by which the solid metals' calculated surface energies exceed their liquids' measured surface tensions), were 1.3 J/m² too high on average, and their differences hardly beat predicting none (1.15 against 1.26 J/m²). The work functions of 41 faces, nearly all of elements, were 0.31 eV off, and 0.11 eV too low on average. Works between other compounds, and the distance, are unchecked. About a fifth of the library was added after this comparison: most of its magnets, ordered alloys and semimetals, every crystal of over 24 atoms, and those with Pr, Nd or a noble gas.", "properties": {"work of separation": {"bar": "missed, with an error in a change of 1.18 J/m², against a bar of 0.45 and 1.44 for predicting no change", "least_change_taken_as_resolved": "1.45 J/m²"}, "contact potential": {"bar": "missed, with an error in a change of 0.41 eV, against a bar of 0.30 and 0.82 for predicting no change", "least_change_taken_as_resolved": "0.45 eV"}}}, "warnings": ["Nothing tests how far the two crystals would react in time, or whether this interface could be grown. Other faces, endings or oxygen contents can give very different values."], "substrate": {"formula": "Ti3AlN", "space_group": "Pm-3m", "lattice_lengths_A": [4.11, 4.11, 4.11], "face": "(100)", "cells_in_the_ending": 1, "outer_planes_before_relaxing": "Ti₂N, TiAl at 2.1 Å", "on_the_relaxed_bare_face": "each element's outermost atom lies at a depth of 0.0 Å for N, 0.3 Å for Ti and 2.2 Å for Al", "bare_work_function_eV": 3.78}, "film": {"formula": "TiN", "space_group": "Fm-3m", "lattice_lengths_A": [4.233, 4.233, 4.233], "face": "(100)", "cells_in_the_ending": 1, "outer_planes_before_relaxing": "TiN, TiN at 2.1 Å", "on_the_relaxed_bare_face": "each element's outermost atom lies at a depth of 0.0 Å for N and 0.2 Å for Ti", "note": "The lattice lengths are the unstrained crystal's, and the bare levels the strained film's.", "bare_work_function_eV": 2.73}, "fit": "2 cells of TiN(100) on 1 of Ti₃AlN(100), with [010] along [010], in 16.9 Å² and 39 atoms; the film is strained by −2.9% and −2.9% in the plane and +1.2% along its normal", "values": {"work_of_separation_J_per_m2": 3.89, "shortest_distance_across_A": 2.02, "contact_potential_eV": -1.05}, "standard_errors": {}, "definitions": {"work_of_separation_J_per_m2": "The energy to part the interface into two relaxed slabs, with the film still strained.", "shortest_distance_across_A": "The shortest distance between an atom of the substrate and one of the film.", "contact_potential_eV": "The film's work function less the substrate's, on the bare faces that join."}, "search": ["the learned potential PET-MAD, with D3's dispersion, relaxed 32 placings of 2 pairs of endings, and has a work of separation of 4.43 J/m² for this one", "Ti₃AlN ends, before relaxing and in one cell of its face, in Ti₂N, TiAl at 2.1 Å", "TiN ends, before relaxing and in one cell of its face, in TiN, TiN at 2.1 Å"], "other_endings": ["in the same DFT with Ti₃AlN ending in TiAl, Ti₂N at 2.1 Å, which ranks 1.07 J/m² behind: contact potential −1.39 eV and work of separation 2.81 J/m², with a bare work function of 4.12 eV for Ti₃AlN and N–Ti nearest across (its joined cell's furthest atom, of Ti, moved 0.07 Å)"], "bonding": "shortest distance across 2.02 Å (Ti–N, the film's atom first); contacts within 1.17 times their covalent radii and 0.7 Å of both atoms' shortest: Ti–N 5.9 per nm² at 2.02 Å, N–Ti 11.8 per nm² at 2.14 Å", "structure": {"cell_A": [[4.11, 0.0, 0.0], [0.0, 4.11, 0.0], [0.0, 0.0, 38.4]], "symbols": "Ti Al Ti Ti N Ti Al Ti Ti N Ti Al Ti Ti N Ti N Ti N Ti N Ti N Ti N Ti N Ti N Ti N Ti N Ti N Ti N Ti N", "substrate_atoms": 15, "positions_from_the_learned_potential_A": [[2.05, 2.06, 7.66], [0.0, 0.0, 7.73], [4.11, 2.05, 9.68], [2.06, 0.0, 9.68], [2.06, 2.05, 9.67], [2.06, 2.06, 11.72], [0.0, 0.0, 11.74], [4.11, 2.05, 13.75], [2.06, 0.0, 13.75], [2.05, 2.06, 13.77], [2.06, 2.06, 15.8], [0.0, 0.01, 15.83], [0.0, 2.06, 17.91], [2.06, 0.01, 17.91], [2.06, 2.06, 17.85], [0.0, 2.06, 30.52], [0.0, 0.01, 30.74], [0.0, 0.01, 28.49], [0.0, 2.06, 28.51], [0.0, 2.06, 26.4], [0.0, 0.01, 26.36], [0.0, 0.01, 24.23], [0.0, 2.06, 24.25], [0.0, 2.06, 22.12], [0.0, 0.01, 22.13], [0.0, 0.01, 20.06], [0.0, 2.06, 19.99], [2.06, 0.01, 30.52], [2.06, 2.06, 30.74], [2.06, 2.06, 28.49], [2.06, 0.01, 28.51], [2.06, 0.01, 26.4], [2.06, 2.06, 26.36], [2.06, 2.06, 24.24], [2.06, 0.01, 24.25], [2.06, 0.01, 22.12], [2.06, 2.06, 22.09], [2.06, 2.06, 19.9], [2.06, 0.01, 19.99]], "relaxed_positions_A": [[2.05, 2.06, 7.66], [0.0, 0.0, 7.73], [4.11, 2.05, 9.68], [2.06, 0.0, 9.68], [2.06, 2.05, 9.67], [2.06, 2.06, 11.72], [0.0, 0.0, 11.74], [4.11, 2.06, 13.79], [2.06, 0.0, 13.79], [2.06, 2.06, 13.77], [2.06, 2.06, 15.84], [0.0, 0.0, 15.84], [0.0, 2.06, 17.91], [2.06, 0.01, 17.91], [2.06, 2.06, 17.9], [0.0, 2.06, 30.63], [0.0, 0.01, 30.85], [-0.0, 0.0, 28.6], [-0.0, 2.06, 28.63], [0.0, 2.06, 26.51], [0.0, 0.01, 26.48], [0.0, 0.01, 24.3], [0.0, 2.06, 24.36], [0.0, 2.06, 22.22], [0.0, 0.01, 22.17], [0.0, 0.01, 20.11], [0.0, 2.06, 20.05], [2.06, 0.0, 30.63], [2.06, 2.06, 30.85], [2.05, 2.06, 28.6], [2.05, 0.0, 28.63], [2.06, 0.01, 26.51], [2.06, 2.06, 26.48], [2.06, 2.06, 24.33], [2.06, 0.01, 24.36], [2.06, 0.01, 22.22], [2.06, 2.06, 22.16], [2.06, 2.06, 19.93], [2.06, 0.01, 20.05]], "largest_force_eV_per_A": 0.078}, "run_times": ["structure search with the learned potential PET-MAD and D3 (39 atoms): 72 s on 16 vCPUs (AMD EPYC).", "r²SCAN+rVV10 relaxation of a slab in our DFT code, 5 runs (15 to 39 atoms): 14 to 58 s each on 16 vCPUs (AMD EPYC).", "r²SCAN+rVV10 single point of a slab in our DFT code, 5 runs (15 to 39 atoms): 17 to 106 s each on 16 vCPUs (AMD EPYC, Intel Xeon)."]}